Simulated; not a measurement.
{"material": "TaIr on Cd₂SeTe(110)", "family": "metallic compounds on III–V and II–VI semiconductors", "design": {"semiconductor": "Cd2SeTe", "face": "(110)", "contact": "TaIr"}, "name": "TaIr on Cd₂SeTe(110)", "semiconductor": "Cd2SeTe", "semiconductor_face": "(110)", "contact": "TaIr", "contact_structure": "relaxed from COD 1523600", "contact_space_group": "Pmma", "spin": "none, so any magnetic order is left out", "terminating_element": null, "segregated_element": null, "method": "Periodic cells of alternating semiconductor and contact, each with two interfaces and its own orientation of the contact, which takes the strain. The learned potential PET-MAD chose each cell's endings and arrangement. Our DFT code then relaxed all but the semiconductor's middle in r²SCAN (PAW, 480 eV). A barrier joins r²SCAN's Fermi level to the bulk's HSE06 band edges through the electrostatic potential in that middle, with spin–orbit coupling in the valence edge. It and the interface energy are means of the cell's two interfaces. The interface energy is against the bulk semiconductor and the strained contact, whose strain energy is the learned potential's, at the chemical potentials given, which are in the middle of any range that is left free, and against the pure element for any added atoms. That with no reservoir has each cell at the potentials that favour it least, of those that the two crystals allow with the difference between the two mixed elements held as given. A relaxation has settled once its forces are under 0.12 eV/Å and the next step promises under 0.03 eV, or once they are under 0.35 eV/Å and two steps have gained under 0.03 eV.", "check_against_measurements": {"summary": "This method failed its comparison with measurements on such contacts. Against 47 published barriers of cleanly laid contacts on III–V crystals, nearly all pure metals and two on an antimony-covered face, it was 0.30 eV off (root mean square), and 0.19 eV too low on average. The difference between two contacts on one crystal was 0.22 eV off, which is worse than the 0.17 eV of predicting none, though the difference between two semiconductors under one metal did beat that. These compounds, the ordered alloys and interface energies are unchecked. So these values are this method's, and aren't known to be a real contact's.", "properties": {}}, "notes": ["with one cell, the barrier is that of the arrangement found, and another search could give a different one", "every interface is clean and at 0 K; the search lets the outer 3 to 4 Å of each crystal mix, which for a reactive metal can take up most or all of the contact, as that may be only 11 Å thick", "the search is short and can miss the lowest arrangement, and the barriers have no image lowering or band bending", "the k-mesh is shifted to leave out the zone's centre, so states at a band's very edge aren't sampled; a negative barrier means that the Fermi level lies in the band, and its size is rough", "VASP supplied the band edges' small steps from the k-mesh to the true extrema, and the spin–orbit shift", "the two mixed elements' chemical potentials differ as the energies of formation of CdSe and CdTe do, or as nearly as the contact allows", "Cd₂SeTe is an ordered crystal, which stands for the alloy with equal parts", "a parent compound's calculated gap is 0.2 to 0.4 eV too narrow, so this crystal's is probably narrower than the real alloy's", "the comparison with measurements above has no II–VI crystal; in a separate one, electron barriers on ZnS, ZnTe and CdTe were nearly 0.4 eV too low"], "caution": "Some of these results are doubtful; see the notes after them.", "electron_barrier_eV": -0.36, "hole_barrier_eV": 1.46, "hse06_band_gap_eV": 1.1, "interface_energy_J_per_m2": 1.21, "interface_energy_with_no_reservoir_J_per_m2": 1.37, "values_are": "means over the cells", "cells_without_a_result": 0, "barrier_standard_error_eV": 0.22, "barrier_standard_error_is": "from the difference between a cell's two interfaces", "chemical_potentials_against_the_elements_eV": {"Cd": -0.55, "Se": -0.95, "Te": -0.55, "Ta": -0.64, "Ir": -0.64}, "cells": [{"contact_face": "(100)", "contact_strains_percent": [3.7, -0.6], "area_angstrom2": 113.9, "formula": "Cd48Ir48Se27Ta48Te25", "electron_barrier_eV": -0.36, "hole_barrier_eV": 1.46, "interface_energy_J_per_m2": 1.21, "rough_electron_barriers_at_the_semiconductors_upper_and_lower_faces_from_the_field_in_its_middle_eV": [-0.59, -0.14], "k_mesh": [4, 2, 1], "largest_force_eV_per_angstrom": 0.133, "relaxation_settled": true, "thickest_mixed_layer_angstrom": 0.0, "contact_atoms": 96, "contact_atoms_over_3.6_angstrom_from_the_semiconductors": 64, "structure_from_the_learned_potential": {"lattice_angstrom": [[4.501, 6.324, 0.0], [-13.502, 6.324, 0.0], [1.129, -3.685, 41.388]], "species": ["Ta", "Ir", "Ta", "Ir", "Ir", "Ta", "Ta", "Ta", "Ta", "Ir", "Ta", "Ir", "Ir", "Ir", "Ta", "Ir", "Ir", "Ir", "Ir", "Ir", "Ir", "Ta", "Ta", "Ir", "Ta", "Ir", "Ir", "Ta", "Ta", "Ta", "Ta", "Ta", "Se", "Se", "Te", "Cd", "Cd", "Te", "Te", "Cd", "Cd", "Te", "Cd", "Se", "Se", "Se", "Se", "Cd", "Cd", "Cd", "Te", "Te", "Te", "Cd", "Cd", "Cd", "Cd", "Te", "Se", "Cd", "Se", "Cd", "Se", "Cd", "Se", "Cd", "Cd", "Te", "Cd", "Te", "Cd", "Te", "Cd", "Te", "Se", "Cd", "Se", "Cd", "Se", "Cd", "Se", "Cd", "Cd", "Te", "Cd", "Te", "Cd", "Te", "Cd", "Te", "Se", "Cd", "Se", "Cd", "Se", "Cd", "Se", "Cd", "Cd", "Te", "Cd", "Te", "Cd", "Te", "Cd", "Te", "Se", "Cd", "Se", "Cd", "Se", "Cd", "Se", "Cd", "Cd", "Cd", "Cd", "Cd", "Te", "Te", "Te", "Te", "Se", "Cd", "Cd", "Cd", "Cd", "Te", "Se", "Se", "Se", "Se", "Ta", "Ta", "Ta", "Ta", "Ir", "Ta", "Ta", "Ir", "Ta", "Ir", "Ir", "Ta", "Ir", "Ir", "Ir", "Ir", "Ir", "Ta", "Ir", "Ir", "Ir", "Ta", "Ir", "Ir", "Ta", "Ir", "Ta", "Ta", "Ir", "Ta", "Ta", "Ta", "Ta", "Ta", "Ta", "Ta", "Ta", "Ta", "Ta", "Ta", "Ir", "Ir", "Ir", "Ir", "Ir", "Ir", "Ir", "Ir", "Ir", "Ir", "Ir", "Ir", "Ir", "Ir", "Ir", "Ir", "Ta", "Ta", "Ta", "Ta", "Ta", "Ta", "Ta", "Ta"], "cartesian_positions_angstrom": [[-11.346, 6.607, -18.529], [-3.72, 6.274, -18.327], [3.72, 5.766, -18.439], [-10.525, 9.398, -18.283], [-7.669, 10.262, -18.368], [-1.929, 4.161, -18.304], [-2.952, 9.002, -18.304], [0.866, 4.987, -18.318], [-4.664, 3.393, -18.285], [-9.364, 4.693, -18.324], [-8.498, 7.44, -18.411], [-6.574, 5.521, -18.304], [0.223, 2.228, -18.198], [-0.885, 7.022, -18.221], [-5.778, 8.251, -18.279], [-2.618, 1.488, -18.106], [-8.196, 12.307, -16.332], [-4.21, 8.023, -16.168], [-9.924, 6.774, -16.288], [-0.318, 4.18, -16.111], [-1.452, 8.9, -16.121], [-8.907, 9.565, -16.177], [-5.054, 5.344, -16.168], [2.49, 5.008, -16.082], [-2.189, 6.165, -16.042], [-7.069, 7.393, -16.043], [-3.137, 3.437, -15.949], [-1.103, 1.492, -15.948], [-7.916, 4.673, -15.995], [-11.766, 8.674, -15.921], [-6.16, 10.325, -15.978], [0.571, 6.982, -15.805], [-4.36, 9.424, -14.178], [-6.474, 5.761, -14.087], [-7.689, 8.894, -13.84], [-9.389, 11.819, -13.801], [0.814, 4.741, -13.697], [-1.424, 7.465, -13.663], [-2.438, 1.97, -13.612], [-3.534, 5.122, -13.618], [-9.73, 6.025, -13.649], [-11.887, 7.902, -13.203], [-6.796, 3.338, -11.594], [-9.034, 4.891, -11.278], [-9.112, 11.122, -11.214], [-4.433, 4.657, -11.197], [0.089, 4.752, -11.13], [-6.772, 9.811, -11.128], [-2.118, 3.321, -11.01], [2.292, 3.204, -10.973], [-2.282, 8.032, -9.211], [-6.728, 7.911, -9.091], [-2.229, 1.556, -8.909], [-4.443, 6.258, -9.006], [-8.949, 6.195, -8.922], [-9.003, 12.526, -8.903], [-0.059, 6.346, -8.957], [-11.228, 7.815, -8.828], [-8.977, 4.696, -6.735], [-6.728, 9.546, -6.765], [-4.514, 4.768, -6.786], [-6.731, 3.217, -6.789], [-8.991, 11.014, -6.723], [2.213, 3.319, -6.681], [-0.028, 4.789, -6.776], [-2.267, 3.317, -6.691], [-9.002, 6.213, -4.5], [-6.751, 7.905, -4.5], [-4.501, 6.213, -4.5], [-2.25, 7.905, -4.5], [-9.002, 12.537, -4.5], [-11.252, 7.905, -4.5], [0.0, 6.213, -4.5], [-2.25, 1.58, -4.5], [-9.002, 4.744, -2.25], [-6.751, 9.598, -2.25], [-4.501, 4.744, -2.25], [-6.751, 3.273, -2.25], [-9.002, 11.068, -2.25], [2.25, 3.273, -2.25], [0.0, 4.744, -2.25], [-2.25, 3.273, -2.25], [-9.002, 6.213, 0.0], [-6.751, 7.905, 0.0], [-4.501, 6.213, 0.0], [-2.25, 7.905, 0.0], [-9.002, 12.537, 0.0], [-11.252, 7.905, 0.0], [0.0, 6.213, 0.0], [-2.25, 1.58, 0.0], [-9.002, 4.744, 2.25], [-6.751, 9.598, 2.25], [-4.501, 4.744, 2.25], [-6.751, 3.273, 2.25], [-9.002, 11.068, 2.25], [2.25, 3.273, 2.25], [0.0, 4.744, 2.25], [-2.25, 3.273, 2.25], [-9.002, 6.213, 4.5], [-6.751, 7.905, 4.5], [-4.501, 6.213, 4.5], [-2.25, 7.905, 4.5], [-9.002, 12.537, 4.5], [-11.252, 7.905, 4.5], [0.0, 6.213, 4.5], [-2.25, 1.58, 4.5], [-8.928, 4.752, 6.785], [-6.714, 9.734, 6.595], [-4.493, 4.791, 6.858], [-6.682, 3.247, 6.773], [-9.041, 11.037, 6.69], [2.294, 3.19, 6.76], [0.003, 4.567, 6.627], [-2.318, 3.197, 6.814], [0.135, 6.329, 8.48], [-9.03, 6.388, 8.867], [4.397, 6.109, 8.895], [-4.607, 6.408, 9.011], [-6.848, 8.156, 8.9], [-11.398, 7.869, 9.054], [-2.139, 7.812, 9.058], [-2.264, 1.64, 9.236], [-9.394, 10.964, 11.161], [-0.801, 8.121, 11.554], [-7.354, 9.051, 11.49], [-0.848, 1.188, 11.742], [-11.159, 8.519, 11.753], [-6.008, 5.89, 11.638], [-9.526, 5.674, 11.739], [0.174, 5.0, 12.01], [-2.995, 4.094, 12.035], [-3.851, 8.906, 11.999], [-7.98, 6.833, 13.642], [-9.18, 11.436, 13.767], [-5.211, 7.567, 13.746], [-1.169, 3.527, 13.847], [-0.365, 6.568, 13.926], [1.597, 4.321, 14.009], [-10.896, 5.985, 13.87], [-8.817, 4.167, 13.871], [-3.994, 2.797, 14.021], [0.766, 1.595, 14.063], [-3.181, 5.66, 14.024], [-2.415, 8.352, 14.062], [-7.13, 9.55, 14.097], [-9.891, 8.695, 14.191], [-5.932, 4.737, 14.068], [2.485, 7.105, 14.169], [-9.303, 6.045, 15.988], [-1.624, 5.574, 16.173], [-6.528, 6.809, 16.042], [0.272, 3.558, 16.209], [-3.703, 7.521, 16.16], [-5.477, 9.626, 16.181], [-7.636, 11.539, 16.132], [-2.544, 2.816, 16.231], [1.104, 6.37, 16.3], [-10.389, 10.737, 16.226], [-0.554, 0.848, 16.346], [-7.278, 4.094, 16.194], [-0.849, 8.295, 16.259], [-11.23, 8.032, 16.365], [-8.329, 8.824, 16.327], [-4.465, 4.853, 16.255], [-9.194, 11.77, 18.571], [1.482, 4.663, 18.553], [-10.91, 6.24, 18.487], [-2.497, 8.628, 18.444], [-1.337, 3.9, 18.543], [-5.32, 7.825, 18.434], [-4.158, 3.077, 18.529], [-8.118, 7.009, 18.48], [-7.221, 9.841, 18.474], [-10.042, 9.044, 18.534], [-4.44, 10.642, 18.442], [-0.497, 6.647, 18.548], [0.627, 1.932, 18.576], [-3.294, 5.871, 18.49], [2.32, 7.454, 18.557], [-6.125, 5.102, 18.448], [-12.563, 6.613, 20.844], [2.64, 5.804, 20.83], [-9.77, 7.396, 20.785], [-5.794, 3.48, 20.741], [-0.176, 5.032, 20.834], [-4.104, 8.993, 20.706], [-2.996, 4.285, 20.796], [-6.945, 8.202, 20.719], [-8.89, 10.21, 20.798], [-11.676, 9.418, 20.826], [-6.099, 11.019, 20.705], [-2.128, 7.045, 20.763], [-0.99, 2.295, 20.838], [-4.954, 6.232, 20.728], [0.688, 7.815, 20.84], [-7.783, 5.462, 20.731]]}, "structure_relaxed_in_r2scan": {"lattice_angstrom": [[4.501, 6.324, 0.0], [-13.502, 6.324, 0.0], [1.169, -3.559, 41.35]], "species": ["Ta", "Ir", "Ta", "Ir", "Ir", "Ta", "Ta", "Ta", "Ta", "Ir", "Ta", "Ir", "Ir", "Ir", "Ta", "Ir", "Ir", "Ir", "Ir", "Ir", "Ir", "Ta", "Ta", "Ir", "Ta", "Ir", "Ir", "Ta", "Ta", "Ta", "Ta", "Ta", "Se", "Se", "Te", "Cd", "Cd", "Te", "Te", "Cd", "Cd", "Te", "Cd", "Se", "Se", "Se", "Se", "Cd", "Cd", "Cd", "Te", "Te", "Te", "Cd", "Cd", "Cd", "Cd", "Te", "Se", "Cd", "Se", "Cd", "Se", "Cd", "Se", "Cd", "Cd", "Te", "Cd", "Te", "Cd", "Te", "Cd", "Te", "Se", "Cd", "Se", "Cd", "Se", "Cd", "Se", "Cd", "Cd", "Te", "Cd", "Te", "Cd", "Te", "Cd", "Te", "Se", "Cd", "Se", "Cd", "Se", "Cd", "Se", "Cd", "Cd", "Te", "Cd", "Te", "Cd", "Te", "Cd", "Te", "Se", "Cd", "Se", "Cd", "Se", "Cd", "Se", "Cd", "Cd", "Cd", "Cd", "Cd", "Te", "Te", "Te", "Te", "Se", "Cd", "Cd", "Cd", "Cd", "Te", "Se", "Se", "Se", "Se", "Ta", "Ta", "Ta", "Ta", "Ir", "Ta", "Ta", "Ir", "Ta", "Ir", "Ir", "Ta", "Ir", "Ir", "Ir", "Ir", "Ir", "Ta", "Ir", "Ir", "Ir", "Ta", "Ir", "Ir", "Ta", "Ir", "Ta", "Ta", "Ir", "Ta", "Ta", "Ta", "Ta", "Ta", "Ta", "Ta", "Ta", "Ta", "Ta", "Ta", "Ir", "Ir", "Ir", "Ir", "Ir", "Ir", "Ir", "Ir", "Ir", "Ir", "Ir", "Ir", "Ir", "Ir", "Ir", "Ir", "Ta", "Ta", "Ta", "Ta", "Ta", "Ta", "Ta", "Ta"], "cartesian_positions_angstrom": [[-11.392, 6.525, -18.514], [-3.768, 6.224, -18.361], [3.666, 5.679, -18.385], [-10.546, 9.282, -18.201], [-7.69, 10.21, -18.281], [-1.934, 4.152, -18.277], [-2.912, 8.96, -18.376], [0.81, 4.884, -18.267], [-4.604, 3.401, -18.312], [-9.389, 4.604, -18.25], [-8.522, 7.352, -18.452], [-6.596, 5.456, -18.275], [0.19, 2.136, -18.159], [-0.928, 6.997, -18.232], [-5.78, 8.188, -18.354], [-2.68, 1.453, -18.127], [-8.245, 12.359, -16.316], [-4.224, 8.043, -16.267], [-9.942, 6.808, -16.308], [-0.328, 4.089, -16.063], [-1.462, 8.907, -16.196], [-8.924, 9.541, -16.102], [-5.029, 5.374, -16.146], [2.467, 4.904, -16.095], [-2.209, 6.191, -16.049], [-7.102, 7.369, -16.142], [-3.169, 3.459, -15.91], [-1.255, 1.446, -15.981], [-7.95, 4.758, -15.967], [-11.835, 8.613, -15.826], [-6.212, 10.407, -15.919], [0.467, 6.912, -15.778], [-4.379, 9.428, -14.271], [-6.406, 5.717, -14.023], [-7.636, 8.896, -13.8], [-9.395, 11.787, -13.82], [0.849, 4.721, -13.668], [-1.496, 7.37, -13.583], [-2.499, 1.898, -13.596], [-3.496, 5.05, -13.576], [-9.635, 6.278, -13.628], [-11.951, 7.888, -13.059], [-6.705, 3.424, -11.846], [-8.984, 4.925, -11.307], [-9.094, 11.138, -11.159], [-4.344, 4.617, -11.108], [0.13, 4.72, -11.067], [-6.731, 9.878, -11.145], [-2.046, 3.248, -11.02], [2.35, 3.196, -10.909], [-2.263, 8.113, -9.281], [-6.696, 7.929, -9.11], [-2.226, 1.526, -8.866], [-4.377, 6.291, -9.016], [-8.901, 6.172, -8.948], [-8.991, 12.515, -8.876], [-0.105, 6.366, -8.985], [-11.194, 7.782, -8.767], [-8.951, 4.7, -6.719], [-6.7, 9.549, -6.796], [-4.503, 4.79, -6.77], [-6.705, 3.209, -6.84], [-8.975, 11.0, -6.684], [2.21, 3.342, -6.695], [-0.027, 4.806, -6.764], [-2.263, 3.336, -6.714], [-9.002, 6.213, -4.5], [-6.751, 7.905, -4.5], [-4.501, 6.213, -4.5], [-2.25, 7.905, -4.5], [-9.002, 12.537, -4.5], [-11.252, 7.905, -4.5], [0.0, 6.213, -4.5], [-2.25, 1.58, -4.5], [-9.002, 4.744, -2.25], [-6.751, 9.598, -2.25], [-4.501, 4.744, -2.25], [-6.751, 3.273, -2.25], [-9.002, 11.068, -2.25], [2.25, 3.273, -2.25], [0.0, 4.744, -2.25], [-2.25, 3.273, -2.25], [-9.002, 6.213, 0.0], [-6.751, 7.905, 0.0], [-4.501, 6.213, 0.0], [-2.25, 7.905, 0.0], [-9.002, 12.537, 0.0], [-11.252, 7.905, 0.0], [0.0, 6.213, 0.0], [-2.25, 1.58, 0.0], [-9.002, 4.744, 2.25], [-6.751, 9.598, 2.25], [-4.501, 4.744, 2.25], [-6.751, 3.273, 2.25], [-9.002, 11.068, 2.25], [2.25, 3.273, 2.25], [0.0, 4.744, 2.25], [-2.25, 3.273, 2.25], [-9.002, 6.213, 4.5], [-6.751, 7.905, 4.5], [-4.501, 6.213, 4.5], [-2.25, 7.905, 4.5], [-9.002, 12.537, 4.5], [-11.252, 7.905, 4.5], [0.0, 6.213, 4.5], [-2.25, 1.58, 4.5], [-8.976, 4.791, 6.783], [-6.717, 9.671, 6.693], [-4.568, 4.764, 6.844], [-6.761, 3.226, 6.823], [-9.038, 11.026, 6.662], [2.228, 3.285, 6.705], [-0.122, 4.536, 6.552], [-2.435, 3.129, 6.882], [0.012, 6.259, 8.439], [-9.18, 6.569, 8.771], [4.4, 6.113, 8.877], [-4.693, 6.251, 9.12], [-6.838, 8.121, 9.008], [-11.556, 8.055, 8.997], [-2.261, 7.742, 9.048], [-2.384, 1.545, 9.25], [-9.405, 10.921, 11.094], [-0.625, 7.989, 11.407], [-7.217, 9.304, 11.552], [-0.727, 0.996, 11.803], [-11.184, 8.34, 11.838], [-6.046, 5.571, 11.734], [-9.583, 6.012, 11.465], [0.268, 4.837, 11.974], [-2.87, 4.079, 12.032], [-3.916, 8.915, 12.078], [-7.964, 6.59, 13.612], [-9.029, 11.216, 13.827], [-5.213, 7.341, 13.722], [-1.028, 3.299, 13.78], [-0.264, 6.547, 13.822], [1.612, 4.157, 13.987], [-10.617, 5.784, 13.788], [-8.732, 3.926, 14.209], [-3.808, 2.65, 13.886], [0.865, 1.287, 14.205], [-3.128, 5.587, 14.044], [-2.309, 8.171, 13.923], [-7.046, 9.37, 14.199], [-9.864, 8.577, 14.264], [-5.832, 4.454, 14.195], [2.608, 6.853, 14.208], [-9.271, 6.056, 16.074], [-1.542, 5.626, 16.189], [-6.469, 6.87, 16.038], [0.31, 3.567, 16.172], [-3.654, 7.621, 16.068], [-5.558, 9.653, 16.365], [-7.593, 11.608, 16.096], [-2.486, 2.87, 16.119], [1.064, 6.406, 16.286], [-10.361, 10.798, 16.18], [-0.6, 0.884, 16.43], [-7.236, 4.197, 16.359], [-0.814, 8.443, 16.103], [-11.225, 8.035, 16.412], [-8.381, 8.848, 16.396], [-4.327, 4.946, 16.309], [-9.193, 11.795, 18.565], [1.486, 4.712, 18.494], [-10.887, 6.278, 18.509], [-2.432, 8.668, 18.443], [-1.325, 3.939, 18.497], [-5.253, 7.861, 18.46], [-4.127, 3.135, 18.478], [-8.086, 7.063, 18.49], [-7.224, 9.908, 18.51], [-10.038, 9.105, 18.56], [-4.408, 10.702, 18.51], [-0.485, 6.743, 18.469], [0.646, 1.975, 18.594], [-3.256, 5.975, 18.466], [2.319, 7.537, 18.552], [-6.074, 5.187, 18.491], [-12.544, 6.677, 20.836], [2.665, 5.897, 20.79], [-9.76, 7.472, 20.799], [-5.765, 3.578, 20.717], [-0.138, 5.131, 20.751], [-4.084, 9.083, 20.708], [-2.966, 4.376, 20.731], [-6.931, 8.286, 20.713], [-8.88, 10.298, 20.844], [-11.664, 9.512, 20.83], [-6.08, 11.114, 20.756], [-2.108, 7.16, 20.741], [-0.976, 2.401, 20.814], [-4.911, 6.375, 20.732], [0.682, 7.926, 20.781], [-7.752, 5.593, 20.763]]}}], "notes_on_the_results": {"notes": ["at electron barriers under 0.14 eV the Fermi level is inside r²SCAN's own conduction band, whose electrons may hold the barrier up", "the search could add or remove atoms at the chemical potentials given, as if from a reservoir, and the interface energy includes what that gained; had the two crystals been their only source, with pure elements left over or the alloy's proportions shifted, the same cells would give 1.37 J/m², or less if those elements reacted in turn"]}, "run_times": ["structure search with the learned potential PET-MAD (196 atoms): 1,171 s on 16 vCPUs (AMD EPYC).", "r²SCAN relaxation in our DFT code (196 atoms): 1,013 s on 60 vCPUs (Intel Xeon).", "r²SCAN single point in our DFT code (196 atoms): 631 s on 60 vCPUs (AMD EPYC)."]}